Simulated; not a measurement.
{"formula": "HfRuGa5", "space_group": "P4/mmm", "property": "orbital make-up of the electronic states", "method": {"name": "r²SCAN, with Löwdin's projections of the states", "program": "our DFT code", "known_error": "In our tests on 61 crystals, our DFT code and VASP agreed within 0.05 eV on a centre and 1 point on a share nine times in ten, but another choice of orbitals often changes a share by 10 to 60% of itself, and typically moves a centre by 0.1 eV, or by 0.3 for an early metal's d and 0.7 for a metal's p."}, "notes": ["Our DFT code projects the states on free atoms' orbitals, made orthogonal by Löwdin's method, and our own script averages over energy, so counts and shares are approximate.", "A shell's centre is the mean energy of the middle 80% of its filled states, over all its element's atoms, and its marks are the means around their 10% and 90% points. Its count includes its share of the bonds, so a formally empty shell has one too.", "Energies are from the Fermi level, and states are counted down to −12 eV, or −17 for Hf 5d, Ga 4s and Ga 4p. A shell may have gaps between its marks, so its centre is a mean and needn't be a level. Weight in a distant band can pull a mark far out, and the centre too.", "Densities of states are of both spins, and are converged to about 5%, except beside narrow peaks and in dips. Those at the Fermi level are averaged over about 0.1 eV, so beside a steep edge they take in its tail.", "The rest of the states lies in shells that aren't named, such as most elements' outer s, or in no orbital, as between the atoms. Most metals' empty p shells aren't projected on, so their neighbours' counts and shares take in part of that weight.", "These states are calculated without spin–orbit coupling, which would split Hf 5d."], "structure": {"cell": {"a": 4.186, "c": 6.665}, "sites": [["Hf", "1a", 0, 0, 0], ["Ru", "1b", 0, 0, 0.5], ["Ga", "1c", 0.5, 0.5, 0], ["Ga", "4i", 0, 0.5, 0.2968]], "relaxed_in": "r²SCAN", "starting_structure": "a calculated one from the Alexandria database"}, "values": {"filled_shells": {"Hf 5d": {"electrons_per_atom": 3.3, "centre_eV": -3.09, "lower_mark_eV": -7.2, "upper_mark_eV": -0.7}, "Ru 4d": {"electrons_per_atom": 7.6, "centre_eV": -2.68, "lower_mark_eV": -5.2, "upper_mark_eV": -0.9}, "Ga 4s": {"electrons_per_atom": 1.0, "centre_eV": -7.05, "lower_mark_eV": -10.2, "upper_mark_eV": -3.2}, "Ga 4p": {"electrons_per_atom": 2.0, "centre_eV": -4.14, "lower_mark_eV": -8.8, "upper_mark_eV": -1.0}}, "states_at_the_fermi_level_per_eV_per_atom": 0.36, "mean_states_per_eV_per_atom_in_ranges_from_the_fermi_level": {"−1.5 to 0 eV": 0.38, "−0.3 to 0 eV": 0.35, "0 to 0.3 eV": 0.34, "0 to 1.5 eV": 0.37}, "shares_at_the_fermi_level_percent": {"Ga 4p": 42, "Ru 4d": 26, "Hf 5d": 20, "Ga 4s": 9, "the rest": 4}, "states_at_the_fermi_level_per_eV_per_atom_of_its_element": {"Hf 5d": 0.49, "Ru 4d": 0.64, "Ga 4s": 0.044, "Ga 4p": 0.21}}, "ground_state": {"method": "r²SCAN", "program": "our DFT code", "energy_above_hull_meV_per_atom": 45, "magnetic_order": "none"}, "notes_on_the_results": {"notes": ["Within 1.5 eV of the Fermi level the density of states, per eV and atom and averaged over about 0.1 eV, is highest (0.72) at the lower end of that range. Within 1.5 eV of the Fermi level it is lowest (0.27) at +1.15 eV."]}, "run_times": {"this_property": ["Our DFT code, r²SCAN single point with density of states (7 atoms, 486 k-points, 2,560-point k-mesh for the density of states): 41 s on 4 vCPUs (AMD EPYC)."]}}